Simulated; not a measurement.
{"formula": "Ba3CrO5", "space_group": "I4/mcm", "property": "infrared spectrum", "method": {"name": "PBEsol+U (U = 2.8 eV on Cr), from the harmonic vibrations at Γ and the Born charges", "program": "dft", "known_error": "In our tests of r²SCAN on 200 measured infrared and Raman lines of 41 crystals, half of the frequencies were within 1.6% and nine in ten within 7%, soft ones worst, but no intensity was compared with a measurement; none of those tests was in PBEsol+U."}, "notes": ["By symmetry, the optical modes are 3A1g + 2B1g + 4B2g + 6Eg, seen in Raman spectra alone; 5A2u + 8Eu, seen in infrared spectra alone; and 2A1u + 3A2g + 3B1u + B2u, seen in neither.", "The lines are at their harmonic, transverse frequencies, and a negative one is imaginary. Stability away from Γ wasn't calculated. Only some are described one by one, mostly the strongest. Intensities are areas, averaged over directions and for a mole of the formula as it's written. A relative one has the largest as 100, and is null where symmetry forbids the line. Brackets give the direction of the field that is absorbed. Only the main shares of the kinetic energy are given. A line with no motion named may still stretch bonds.", "The remaining notes are on the crystal's structure and ground state.", "In our tests on oxides, the gap in r²SCAN with a U missed measured ones by 0.5 eV on average, and was about as often too wide as too narrow.", "r²SCAN+U can choose the wrong magnetic order, or give one to a crystal that really has none."], "caution": "Some of these results are doubtful; see the notes after them.", "values": {"infrared_active_lines": 13, "strongest_line_cm-1": null, "as_calculated_for_the_unstable_structure": {"strongest_line_cm-1": 676, "its_intensity_km_per_mol": 1895, "total_intensity_km_per_mol": 7469, "highest_polar_longitudinal_frequency_cm-1": 741, "lines": [{"frequency_cm-1": -59, "symmetry": "A2u (∥ c)", "relative_intensity": 22, "raman_active": false, "kinetic_energy": "O 50%, Ba 49%"}, {"frequency_cm-1": 71, "symmetry": "Eu (⊥ c)", "relative_intensity": 9, "raman_active": false, "kinetic_energy": "Ba 86%"}, {"frequency_cm-1": 113, "symmetry": "Eu (⊥ c)", "relative_intensity": 8, "raman_active": false, "kinetic_energy": "O 59%, Ba 34%"}, {"frequency_cm-1": 118, "symmetry": "Eu (⊥ c)", "relative_intensity": 15, "raman_active": false, "kinetic_energy": "O 55%, Ba 38%"}, {"frequency_cm-1": 126, "symmetry": "A2u (∥ c)", "relative_intensity": 50, "raman_active": false, "kinetic_energy": "O 61%, Ba 37%"}, {"frequency_cm-1": 129, "symmetry": "Eu (⊥ c)", "relative_intensity": 41, "raman_active": false, "kinetic_energy": "Ba 62%, O 31%"}, {"frequency_cm-1": 239, "symmetry": "Eu (⊥ c)", "relative_intensity": 50, "raman_active": false, "kinetic_energy": "O 96%"}, {"frequency_cm-1": 645, "symmetry": "A2u (∥ c)", "relative_intensity": 85, "raman_active": false, "kinetic_energy": "O 74%, Cr 26%", "motion": "stretches Cr–O antisymmetrically"}, {"frequency_cm-1": 676, "symmetry": "Eu (⊥ c)", "relative_intensity": 100, "raman_active": false, "kinetic_energy": "O 77%, Cr 23%", "motion": "stretches Cr–O antisymmetrically"}, {"frequency_cm-1": 747, "symmetry": "B1u", "relative_intensity": null, "raman_active": false, "kinetic_energy": "O 100%", "motion": "stretches Cr–O symmetrically"}], "all_absorbing_lines_cm-1": [-59, 71, 113, 118, 126, 129, 155, 239, 264, 270, 354, 645, 676], "their_relative_intensities": [22, 9, 8, 15, 50, 41, 1, 50, 8, 3, 2, 85, 100]}}, "structure": {"cell": {"a": 7.285, "c": 11.722}, "sites": [["Ba", "4a", 0, 0, 0.25], ["Ba", "8h", 0.1799, 0.6799, 0], ["Cr", "4b", 0, 0.5, 0.25], ["O", "4c", 0, 0, 0], ["O", "16l", 0.1358, 0.6358, 0.3424]], "relaxed_in": "r²SCAN+U (U = 1 eV on Cr)", "starting_structure": "a calculated one from the Materials Project"}, "ground_state": {"method": "r²SCAN+U", "program": "dft", "energy_above_hull_meV_per_atom": 0, "magnetic_order": "antiferromagnetic"}, "notes_on_the_results": {"notes": ["Perturbation theory here doesn't take r²SCAN+U with spin, so the crystal was relaxed again in PBEsol+U, with a U of 2.8 eV on Cr. These results are for that crystal, and the structure that is given is the one from which it began. The new cell is 3.1% smaller, and its gap on the k-mesh is 1.46 eV.", "The second strongest line, at 645 cm⁻¹, is 85% as strong as the strongest, so a small error could make them change places. No line or strength counts as a value, since the structure is unstable.", "The Born charges, as means over directions and each element's atoms, are 2.86 for Ba, 3.67 for Cr and −2.45 for O.", "An imaginary frequency means that in PBEsol+U the crystal would distort along that vibration. Moving the atoms along the vibration at 59i cm⁻¹ would lower the space group to I4cm."]}, "run_times": {"this_property": ["PBEsol+U single point, 5 runs (18 atoms, spin-polarised): from 16 s (16 k-points, light settings) to 2.0 min (128 k-points) on 4 vCPUs, summing to 3.2 min.", "PBEsol+U search for the lowest filling of the orbitals, 2 runs (18 atoms, 2×2×2 k-mesh, spin-polarised, light settings): 5 to 12 s each on 4 vCPUs.", "PBEsol+U relaxation (18 atoms, 32 k-points, spin-polarised, 7 steps): 87 s on 4 vCPUs (AMD EPYC).", "PBEsol+U single point with band energies (18 atoms, 128 k-points, bands at 43 k-points, spin-polarised): 25 s on 16 vCPUs (AMD EPYC).", "PBEsol+U single point with band energies (18 atoms, 128 k-points, bands at 12 k-points, spin-polarised): 2.1 min on 4 vCPUs (Intel Xeon).", "PBEsol+U DFPT Γ-point phonons, permittivity and Born charges with their ground state (18 atoms, 75 k-points, 144-point k-mesh for the field's response in a reduced basis, spin-polarised): 7.6 min on 16 vCPUs (AMD EPYC).", "Together these used 2.6 vCPU-hours."]}}